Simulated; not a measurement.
{"formula": "Ti2Ir2BiAs", "space_group": "Pm", "property": "point defect", "of": {"defect": "Bi vacancy", "site": ["Bi", "1a", 0.4926, 0, 0.0118]}, "method": {"name": "r²SCAN supercell at one k-point, searched from several starting structures in PBEsol, corrected for its size, and set against HSE06's band edges", "program": "VASP 6.6.1, with our DFT code for the band edges and the permittivity, and pydefect 0.10.1 for the correction"}, "notes": ["The remaining notes are on the crystal's structure and ground state.", "With spin–orbit coupling a gap in r²SCAN is usually too narrow, so it needn't be nearer the real one than the gap without."], "caution": "Some of these results are doubtful; see the notes after them.", "structure": {"cell": {"a": 10.539, "b": 4.289, "c": 10.606, "beta": 109.55}, "sites": [["Ti", "1a", 0, 0, 0], ["Ti", "1a", 0.2403, 0, 0.7553], ["Ti", "1a", 0.489, 0, 0.5099], ["Ti", "1a", 0.748, 0, 0.2739], ["Ti", "1b", 0.1194, 0.5, 0.3985], ["Ti", "1b", 0.3729, 0.5, 0.1353], ["Ti", "1b", 0.6128, 0.5, 0.8787], ["Ti", "1b", 0.8736, 0.5, 0.635], ["Ir", "1a", 0.0018, 0, 0.7563], ["Ir", "1a", 0.238, 0, 0.5174], ["Ir", "1a", 0.5071, 0, 0.2729], ["Ir", "1a", 0.7437, 0, 0.0078], ["Ir", "1b", 0.1239, 0.5, 0.1172], ["Ir", "1b", 0.3595, 0.5, 0.8732], ["Ir", "1b", 0.604, 0.5, 0.6242], ["Ir", "1b", 0.8728, 0.5, 0.4009], ["Bi", "1a", 0.2441, 0, 0.2622], ["Bi", "1a", 0.4926, 0, 0.0118], ["Bi", "1a", 0.7433, 0, 0.7555], ["Bi", "1b", 0.8746, 0.5, 0.1407], ["As", "1a", 0.9938, 0, 0.5134], ["As", "1b", 0.1202, 0.5, 0.8783], ["As", "1b", 0.3651, 0.5, 0.6342], ["As", "1b", 0.6203, 0.5, 0.39]], "relaxed_in": "r²SCAN", "starting_structure": "a calculated one from the Open Quantum Materials Database"}, "values": {"host_band_gap_eV": 1.24, "stable_charges": [1, 0, -1, -2, -3], "transition_levels": [{"charges": "+1/0", "above_valence_band_eV": 0.43, "below_conduction_band_eV": 0.81}, {"charges": "0/-1", "above_valence_band_eV": 0.61, "below_conduction_band_eV": 0.64}, {"charges": "-1/-2", "above_valence_band_eV": 0.78, "below_conduction_band_eV": 0.46}, {"charges": "-2/-3", "above_valence_band_eV": 0.92, "below_conduction_band_eV": 0.33}], "formation_energy_with_fermi_level_at_valence_band_top_eV": {"+3": 3.9, "+2": 3.97, "+1": 3.39, "0": 3.82, "-1": 4.43, "-2": 5.21, "-3": 6.12}, "formation_energy_with_fermi_level_in_mid_gap_eV": 3.81, "growth_for_these_energies": {"favours_the_defect": "most", "chemical_potentials_from_elements_at_0_K_eV": {"Bi": 0.0}, "in_equilibrium_with": ["the phases into which the crystal would decompose, in its place", "elemental Bi"]}, "unpaired_electrons": {"+1": 0, "0": 1, "-1": null, "-2": null, "-3": 2}, "capture_of_a_carrier": {"charge_before": 0, "captures": "electron", "zero_phonon_line_eV": 0.64, "relaxation_energy_eV": 0.11, "mean_phonon_energy_meV": 23, "huang_rhys_factor": 4.8, "classical_barrier_to_nonradiative_capture_eV": 0.62, "emission_peak_if_radiative_eV": 0.52, "emission_width_at_300_K_eV": 0.18}}, "ground_state": {"method": "r²SCAN", "program": "our DFT code", "energy_above_hull_meV_per_atom": 69, "magnetic_order": "none"}, "notes_on_the_results": {"notes": ["Charges from +3 to −3 were calculated, in a supercell of 72 atoms whose images lie 10.5 Å apart. There, at one mean-value k-point, away from Γ, VASP relaxed 21 defect structures with PBEsol, and then, with r²SCAN, the best at each charge that the defect held. A relaxation stops, often at its first step in the second functional, once it is predicted to gain under 4 meV more in the first or 8 meV in the second, and that gain is counted. One that runs out of steps may have up to 50 meV left. The size correction (after Kumagai and Oba) uses a static permittivity of 27. Of three sites it is on the one that is lowest at a charge of +1, by 0.07 and 0.24 eV in PBEsol. Its other charges were started only there, and on another site its levels may differ. Of the four sites that Bi has, only three were calculated.", "Aligned by the mean electrostatic potential, HSE06's valence-band top lies 0.22 eV below r²SCAN's, and its conduction-band bottom 0.18 eV above r²SCAN's, whose gap is 0.85 eV with the supercell's settings. These values leave out spin–orbit coupling, which narrows the ground state's gap by 0.12 eV. Unless it is said below, a deep level stays put while those edges move, so its depth changes by that edge's shift.", "At a charge of +1, its 4 nearest Ir (at first 2.66 to 2.72 Å away) move by 0.1 to 0.6 Å inwards, and its 6 nearest Ti (at first 3.00 to 3.16 Å away) move by under 0.05 Å on average. At a charge of 0, with one unpaired electron and 62% of the atoms' spin on three Ti, its 4 nearest Ir (at first 2.66 to 2.72 Å away) move by up to 0.3 Å inwards, and its 6 nearest Ti (at first 3.00 to 3.16 Å away) move about 0.05 Å inwards. At a charge of −1, with two unpaired electrons and 68% of the atoms' spin on five Ti, its 4 nearest Ir (at first 2.66 to 2.72 Å away) move by up to 0.3 Å inwards, and its 6 nearest Ti (at first 3.00 to 3.16 Å away) move about 0.05 Å inwards. At a charge of −2, with one unpaired electron and 67% of the atoms' spin on five Ti, its 4 nearest Ir (at first 2.66 to 2.72 Å away) move by up to 0.3 Å inwards, and its 6 nearest Ti (at first 3.00 to 3.16 Å away) move by up to 0.2 Å inwards. At a charge of −3, with two unpaired electrons and 77% of the atoms' spin on six Ti, its 4 nearest Ir (at first 2.66 to 2.72 Å away) move about 0.05 Å inwards, and its 6 nearest Ti (at first 3.00 to 3.16 Å away) move by up to 0.3 Å inwards.", "At a charge of +3 it or the atoms near it can rearrange, but the best such structure that was found misses being stable by 0.51 eV where it comes nearest: one Ir atom nearby moves 1.5 Å towards the site, and then has 3 Ti at 2.58 to 2.68 Å and 1 Ir at 3.03 Å.", "These energies put the crystal 69 meV per atom above its competing phases of other formulas, so it is taken as level with them, which narrows the chemical potentials' range or fixes them.", "At a charge of 0 the defect can capture an electron from the conduction-band bottom, which frees 0.64 eV. The atoms then move, by 1.8 amu^½ Å in mass-weighted distance, and give 0.11 eV to phonons, so the emission peaks at 0.52 eV. Of that relaxation, 0.03 eV is the correction for the cell's size, mostly for the ions' polarisation beyond it. The motion and its forces are only those within the cell. By the forces that set off that motion, the phonons' mean energy is 23 meV, and so the Huang–Rhys factor is 4.8. That makes the band 0.12 eV wide at half its height in the cold, and 0.18 eV at 300 K. The two states' parabolas cross 0.62 eV up, which is the classical barrier to capture without light. Any error in HSE06's gap passes into these energies. Stiff modes rule the phonons' mean energy, so the Huang–Rhys factor is a lower bound. In our tests in GaN, this method's emission peaks were 0.15 to 0.9 eV too low.", "The spin isn't settled, since with no unpaired electrons the charge of −1 lies only about 0.03 eV higher than with two; and with three unpaired electrons the charge of −2 lies only about 0.01 eV higher than with one.", "No growth is in equilibrium with so unstable a crystal. Its own atoms' chemical potentials are on average 0.07 eV higher than those that are used, and one element's may be many times that, which would shift the formation energies, but not the levels.", "At a charge of +2, where it isn't stable, the last carriers may be the band's own, which only so small a cell holds near the defect. The charges 0, −1 and −2 are stable by 0.09 eV at most, which is within this method's error, so they may not all be stable. Each charge's spin was chosen at a k-point that splits degenerate levels, and in PBEsol unless another came close there, so a higher one may be the true one. Only the nearest neighbours are listed, so longer bonds may be left out.", "The remaining notes are on the crystal's structure and ground state.", "The ground state's band edges weren't searched for again with spin–orbit coupling, so its gap with that may be too wide.", "Spin–orbit coupling narrows the gap in r²SCAN little, if at all. In our tests on such compounds of Pb, Bi or Po, that gap was typically 20 to 30% narrower than HSE06's, which may itself be too wide."], "on_the_method": {"known_error": "This sort of defect wasn't checked systematically, but donors' levels deeper than 0.1 eV were 0.4 eV from measured ones on average, and anion vacancies' 0.6 eV; formation energies were 0.5 eV off for Schottky and Frenkel pairs, nearly all in halides, and a like calculation of neutral oxygen vacancies was 0.8 eV off."}}, "run_times": {"this_property": ["Our DFT code, r²SCAN single point (24 atoms, 24 k-points): 58 s on 4 vCPUs (Intel Xeon).", "Our DFT code, HSE06 single point with band energies (24 atoms, 48 k-points, bands at 1 k-point): 7.2 min on 32 vCPUs (Intel Xeon).", "Our DFT code, r²SCAN single point with band energies (24 atoms, 48 k-points, bands at 4 k-points): 12 s on 16 vCPUs (AMD EPYC).", "Our DFT code, r²SCAN DFPT Γ-point phonons, permittivity and Born charges with their ground state (24 atoms, 63 k-points, 250-point k-mesh for the density and further k-points of its own for the field's response): 12 min on 16 vCPUs (AMD EPYC).", "pydefect, finite-size charge corrections, 28 runs: 1 to 3 s each on 4 vCPUs (AMD EPYC), summing to 72 s.", "Its runs, timed or not, include those on the perfect crystal, and any on an element, but not those behind its hull of competing phases."]}}